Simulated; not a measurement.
{"formula": "Hf4FeCu3", "space_group": "Pmmm", "property": "magnetic moments under pressure", "method": {"name": "r²SCAN, from cells of slightly less and more volume with the shape and atoms relaxed, at 0 K", "program": "dft", "known_error": "In our tests of r²SCAN on three strongly magnetic metals, the net moment's fall with pressure was within 12% of the measured one in two of them, but three times too small in YFe₂, and in 29 crystals whose d ln m/d ln V was 1 or more, another meta-GGA found no magnetic order in half, and typically differed by a factor of two in the rest."}, "notes": ["The values leave out spin–orbit coupling.", "The remaining notes are on the crystal's structure and ground state.", "r²SCAN puts the magnetic metals Cr, Fe and Co too low in energy beside many of their compounds, so one that has been made can seem unstable, most of all where that element is among its competing phases.", "r²SCAN can give a metal moments that are too large, or that the real one lacks, and can choose the wrong order."], "values": {"log_moment_slope_with_log_volume": 2.14, "hydrostatic_bulk_modulus_GPa": 137}, "structure": {"cell": {"a": 3.211, "b": 4.546, "c": 9.051}, "sites": [["Hf", "1a", 0, 0, 0], ["Hf", "1c", 0, 0, 0.5], ["Hf", "2r", 0, 0.5, 0.2416], ["Fe", "1f", 0.5, 0.5, 0], ["Cu", "1h", 0.5, 0.5, 0.5], ["Cu", "2s", 0.5, 0, 0.2508]], "relaxed_in": "r²SCAN", "starting_structure": "a calculated one from the Alexandria database"}, "ground_state": {"method": "r²SCAN", "program": "dft", "energy_above_hull_meV_per_atom": 70, "magnetic_order": "ferrimagnetic"}, "notes_on_the_results": {"notes": ["With 2% less and more volume (steps of 0.02 in ln V), and the shape and atoms relaxed, in the same magnetic order, the pressure changes by +2.86 and −2.62 GPa, which is a bulk modulus of 137 GPa. Each 1% of volume changes a by 0.34%, b by 0.34% and c by 0.32%.", "The integral of the spin density's size, which is 0.52 μB per atom, changes by −4.10% when squeezed and by +4.45% when stretched, so d ln m/d ln V is 2.14. The net moment changes by 0.000 and −0.003 μB per formula unit."]}, "run_times": {"this_property": ["r²SCAN relaxation in a fixed cell, 6 runs (8 atoms, 640 k-points, spin-polarised): from 46 s (1 step) to 86 s (3 steps) on 16 vCPUs (Intel Xeon), summing to 6.2 min."]}}